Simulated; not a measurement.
{"formula": "Sr2FeAsO6", "space_group": "Fm-3m", "property": "dielectric response", "method": {"name": "r²SCAN+U (U = 2.5 eV on Fe) finite displacements for the vibrations and the Born charges, by forces and Berry phases, and HSE06 perturbation theory for the electronic permittivity, at 0 K, in its magnetic order and averaged over that order's domains", "program": "dft", "known_error": "In our tests of this method on magnetic insulators in which HSE06 gave a value, most of them with a U, the electronic permittivity was typically 5% from the measured one (12 crystals, whose mean errors reached 10%), and the static one typically 7% (15, many measured at room temperature, whose mean errors reached 21%)."}, "notes": ["Perturbation theory here doesn't take r²SCAN with spin, so the electronic permittivity is HSE06's, on the same structure.", "The indices and the reflectance, at normal incidence, hold well below the gap and above the vibrations, and the polarisability is by Clausius and Mossotti's relation.", "Tensors have x along a and y in the plane of a and b, and a Born tensor is that of the atom at its site's listed position, with a row for each direction of the field.", "The listed frequencies are harmonic, at Γ and transverse, with each degenerate set given once. Stability away from Γ wasn't calculated.", "The remaining notes are on the crystal's structure and ground state.", "In our tests on oxides, the gap in r²SCAN with a U missed measured ones by 0.5 eV on average, and was about as often too wide as too narrow.", "r²SCAN+U can choose the wrong magnetic order, or give one to a crystal that really has none."], "structure": {"cell": {"a": 7.697}, "sites": [["Sr", "8c", 0.25, 0.25, 0.25], ["Fe", "4a", 0, 0, 0], ["As", "4b", 0.5, 0.5, 0.5], ["O", "24e", 0.2608, 0, 0]], "relaxed_in": "r²SCAN+U (U = 2.5 eV on Fe)", "starting_structure": "a calculated one from the Alexandria database"}, "values": {"static_permittivity": 28.4, "electronic_permittivity": 4.53, "ionic_permittivity": 23.9, "refractive_index": 2.13, "principal_refractive_indices": [2.127, 2.127, 2.127], "birefringence": 0.0, "reflectance_below_the_gap": 0.13, "electronic_polarisability_Å3_per_formula_unit": 14.7, "static_permittivity_tensor": [[28.4, 0, 0], [0, 28.4, 0], [0, 0, 28.4]], "electronic_permittivity_tensor": [[4.53, 0, 0], [0, 4.53, 0], [0, 0, 4.53]], "born_charges_e": [{"site": "Sr", "mean": 2.54}, {"site": "Fe", "mean": 4.45}, {"site": "As", "mean": 5.75}, {"site": "O", "mean": -2.55, "tensor": [[-3.86, 0, 0], [0, -1.89, 0], [0, 0, -1.89]]}], "infrared_active_frequencies_cm-1": [166, 235, 387, 604], "permittivity_that_each_adds": [6.58, 14.7, 1.57, 1.01], "other_optical_frequencies_cm-1": [52, 152, 297, 446, 446, 771], "highest_polar_longitudinal_frequency_cm-1": 743}, "ground_state": {"method": "r²SCAN+U", "program": "dft", "energy_above_hull_meV_per_atom": 72, "magnetic_order": "antiferromagnetic"}, "notes_on_the_results": {"notes": ["Of the 23.9 that the ions add to the mean permittivity, 14.7 comes from the vibration at 235 cm⁻¹ (kinetic energy 58% Fe and 39% O) and 6.58 from that at 166 cm⁻¹ (56% Sr, 24% O and 14% As). The polar vibrations' mean frequency, weighted by what each adds and taken over inverse squares, is 214 cm⁻¹.", "The lowest optical vibration's kinetic energy is 100% O, and the highest one's 100% O.", "The structure's symmetry forbids piezoelectricity.", "For comparison, the crystal was relaxed again and calculated wholly in PBEsol, with a U of 3.5 eV on Fe. Its volume there is 0.5% smaller. Its gap on the k-mesh is then 1.68 eV. That gives a mean electronic permittivity of 5.79 and no firm static one, with the lowest vibration at 60i cm⁻¹. That relaxation, and any run in PBEsol with phonons or Berry phases, count in this record's times, but not in its values.", "The remaining notes are on the crystal's structure and ground state.", "The crystal's relaxation began in space group I4/m with 10 atoms in the primitive cell, and ended within 0.03 Å of the higher symmetry of space group Fm-3m."]}, "run_times": {"this_property": ["r²SCAN+U finite-difference Γ-point phonons with their ground state (20 atoms, 64 k-points, spin-polarised): 3.0 min on 16 vCPUs (Intel Xeon).", "r²SCAN+U single point with Berry-phase polarisation, 14 runs (20 atoms, 144 k-points, spin-polarised): 7 to 48 s each on 16 vCPUs, summing to 6.5 min.", "HSE06 single point (20 atoms, 36 k-points, spin-polarised): 46 s on 16 vCPUs (Intel Xeon).", "HSE06 DFPT permittivity and Born charges with their ground state (20 atoms, 36 k-points, further k-points of its own for the field's response, spin-polarised): 5.9 min on 32 vCPUs (Intel Xeon).", "PBEsol+U single point (20 atoms, 36 k-points, spin-polarised): 9 s on 4 vCPUs (AMD EPYC).", "PBEsol+U relaxation (20 atoms, 36 k-points, spin-polarised, 5 steps): 14 s on 4 vCPUs (AMD EPYC).", "PBEsol+U relaxation (20 atoms, 200 k-points, spin-polarised, 2 steps): 10 s on 16 vCPUs (AMD EPYC).", "PBEsol+U single point with band energies, 2 runs (20 atoms, 200 k-points, spin-polarised): 10 s (bands at 9 k-points) and 15 s (bands at 46 k-points) on 16 vCPUs (AMD EPYC).", "PBEsol+U DFPT Γ-point phonons, permittivity and Born charges with their ground state (20 atoms, 64 k-points, further k-points of its own for the field's response, spin-polarised): 1.7 min on 16 vCPUs (Intel Xeon).", "Together these used 6.5 vCPU-hours."]}}